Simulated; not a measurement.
{"formula": "SrCo4O8", "space_group": "C2/m", "property": "band gap and magnetic moments under pressure", "method": {"name": "r²SCAN+U (U = 2.3 eV on Co), from cells of slightly less and more volume with the shape and atoms relaxed, at 0 K", "program": "dft", "known_error": "In our tests of r²SCAN on nine mostly stiff crystals without moments, the gap's dE/d ln V was on average 1.0 eV from the measured one and its dE/dP 7 meV per GPa, though a soft crystal's error per GPa can be many times that, and those tests say nothing of a magnet's slopes."}, "notes": ["The remaining notes are on the crystal's structure and ground state.", "In our tests on oxides, the gap in r²SCAN with a U missed measured ones by 0.5 eV on average, and was about as often too wide as too narrow.", "r²SCAN+U can choose the wrong magnetic order, or give one to a crystal that really has none.", "With a U, an order of the d orbitals can distort a crystal far more than it really does."], "caution": "Some of these results are doubtful; see the notes after them.", "structure": {"cell": {"a": 9.692, "b": 5.626, "c": 6.654, "beta": 117.9}, "sites": [["Sr", "2a", 0, 0, 0], ["Co", "2c", 0, 0, 0.5], ["Co", "2d", 0, 0.5, 0.5], ["Co", "4f", 0.25, 0.25, 0.5], ["O", "4i", 0.2214, 0, 0.662], ["O", "4i", 0.2776, 0, 0.3325], ["O", "8j", 0.0327, 0.25, 0.3344]], "relaxed_in": "r²SCAN+U (U = 2.3 eV on Co)", "starting_structure": "a calculated one, made by putting other elements into a structure from the Materials Project or the Crystallography Open Database and relaxing it with the learned potential PET-OMat"}, "values": {"gap_slope_with_pressure_meV_per_GPa": null, "gap_slope_with_log_volume_eV": null, "least_direct_gap_slope_with_log_volume_eV": 0.91, "log_moment_slope_with_log_volume": 1.44, "hydrostatic_bulk_modulus_GPa": 93.6}, "ground_state": {"method": "r²SCAN+U", "program": "dft", "energy_above_hull_meV_per_atom": 29, "band_gap_eV": 1.48, "magnetic_order": "antiferromagnetic"}, "notes_on_the_results": {"notes": ["With 2% less and more volume (steps of 0.02 in ln V), and the shape and atoms relaxed, in the same magnetic order, the pressure changes by +1.96 and −1.78 GPa, which is a bulk modulus of 93.6 GPa. Each 1% of volume changes a by 0.21%, b by 0.19% and c by 0.51%, and the angles too.", "The r²SCAN+U gap changes by −40 meV when squeezed and by +23 meV when stretched. Those make no single slope, as the bottom of the conduction bands moves to another k-point when squeezed. The squeezed side alone gives a dE/d ln V of 1.98 eV and the stretched side 1.13, and neither counts as a result.", "The least direct gap changes by −19 meV when squeezed and by +17 meV when stretched, so its dE/d ln V is 0.91 eV and its dE/dP is −9.7 meV per GPa.", "The integral of the spin density's size, which is 0.25 μB per atom, changes by −2.75% when squeezed and by +3.02% when stretched, so d ln m/d ln V is 1.44.", "A slope of under 1 eV in the volume is within the method's error, so even its sign is unsure.", "The remaining notes are on the crystal's structure and ground state.", "The crystal's relaxation began in space group R-3m with 13 atoms in the primitive cell, and didn't keep that symmetry."]}, "run_times": {"this_property": ["r²SCAN+U relaxation in a fixed cell, 7 runs (13 atoms, 240 k-points, spin-polarised): from 35 s (1 step) to 2.6 min (5 steps) on 16 vCPUs (AMD EPYC), summing to 8.1 min.", "r²SCAN+U single point with band energies, 3 runs (13 atoms, 240 k-points, spin-polarised): from 31 s (bands at 106 k-points) to 39 s (bands at 120 k-points) on 16 vCPUs (AMD EPYC), summing to 1.8 min.", "Together these used 2.6 vCPU-hours."]}}